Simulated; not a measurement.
{"property": "migration barrier of a dopant or an impurity", "host": "ZrSiO4", "host_structure": "zircon-type", "guest": "Cl", "defect": "interstitial Cl", "charge": 1, "unpaired_electrons": 0, "choice_of_charge": "A rough first look in r²SCAN tried the charges +1 and −1. This one was taken as the lowest of those over part of the gap. It needn't be the stable one at a given Fermi level.", "definition": "The highest point of the lowest path that was found on which the guest can travel without end in at least one direction, counted from the defect's lowest form (a form is a relaxed local minimum), at a fixed charge and spin. As for diffusion in equilibrium, the path needn't pass through that form, though a guest that starts there has to get out of it first. The guest may take a host atom's site while that atom stays beside it (within 3.3 Å for the lowest form, unless the path has a lower one, and about 4.7 Å on the way, or 0.3 Å more in the larger cell). It leaves out the energy to form the defect, and any trapping at others.", "method": "Plane-wave PAW DFT in our DFT code, on the host's r²SCAN lattice, with the supercell fixed and all atoms free. Forms were relaxed from many starts and joined by climbing-image elastic bands, in r²SCAN at 420 eV, in 96 sites with one mean-value k-point. The search then went on from its low forms and hops in 324 sites with the Γ point. In all it took 89 relaxations and 66 bands in r²SCAN. r²SCAN's barrier is from single points on the deciding structures, at 520 eV with one mean-value k-point. HSE06's adds to each of those the change from r²SCAN to HSE06 in the 96-site cell, where both relaxed the forms and the bands. HSE06 had no search of its own. The barrier has no spin polarisation. Single points at 420 eV, with the searches' k-points, then tested the lowest form and the highest saddle against r²SCAN's triplet and, if that lay under 2.5 eV above, against a start with opposite spins. Warnings about magnetism can come from those. A charged cell has a uniform background, and no correction, which would nearly cancel in a barrier. There is no zero-point, thermal, spin–orbit or added dispersion term.", "known_errors": "Against measured barriers of interstitials, r²SCAN missed 13 in covalent semiconductors, mostly silicon, by 0.11 eV on average (at worst 0.75 too low); 5 of H, Li and He in TiO₂, SnO₂ and In₂O₃ by 0.42 eV on average (at worst 1.15 too low); and 10 loosely measured ones, most in nitrides, by 0.43 eV on average (at worst 1.15 too low). HSE06 did about as well. None was of a halogen or in HfO₂, ZrO₂ or Al₂O₃, and a measured barrier can include trapping or be along a harder direction. The search can miss a lower form or path. A second one, with other random starts and twice the effort, moved 3 of 97 barriers by over 0.1 eV. VASP, on the same structures, came within 0.02 eV of 18 r²SCAN barriers of closed-shell defects in hosts with a gap, on average, and 0.11 at worst.", "migration_barrier_eV": {"r2SCAN": 0.32, "HSE06": 0.22}, "r2SCAN_barrier_is_for_travel": "along [0 0 1]", "directions": {"about": "These are r²SCAN's as relaxed, and those by extent count from form A. Directions and planes are in the conventional cell, and stand for their equivalents, which together may span more dimensions than one path does. All but the lowest had a lighter search, and so are upper bounds.", "r2SCAN_barriers_by_extent_of_travel_eV": {"along [0 0 1]": 0.32, "in all three dimensions": 0.8}}, "path": {"about": "Structures and energies here are r²SCAN's as relaxed, before the final single points, and energies count from form A. A letter stands for all of a form's copies by symmetry, and a hop may be taken either way. Up to five of the lowest forms are listed, with those on the path. Other atoms than those named may lie well off their sites.", "forms": {"A": {"r2SCAN_energy_eV": 0.0, "is": "Cl between the sites. Nearest to the guest are 2 O at 1.87 to 1.93 Å."}, "B": {"r2SCAN_energy_eV": 0.1, "is": "Cl 0.9 Å from a site of O, with a displaced O atom 1.7 Å from it. Nearest to the guest are 1 O at 1.68 Å."}, "C": {"r2SCAN_energy_eV": 0.1, "is": "Cl between the sites. Nearest to the guest are 1 O at 1.71 Å and 1 O at 2.00 Å."}, "D": {"r2SCAN_energy_eV": 0.32, "is": "Cl on a site of O, with a displaced O atom 2.6 Å from it. Nearest to the guest are 1 Si at 2.05 Å and 1 Zr at 2.48 Å."}, "E": {"r2SCAN_energy_eV": 0.34, "is": "Cl on a site of O, with a displaced O atom 3.3 Å from it. Nearest to the guest are 1 Si at 2.06 Å and 2 Zr at 2.48 to 2.56 Å."}}, "hops": [{"hop": 1, "between": ["A", "B"], "largest_moves": "Cl by 1.6 Å", "r2SCAN_energies_along_it_eV": [0.0, 0.12, 0.32, 0.11, 0.15, 0.1], "is_the_highest": true}, {"hop": 2, "between": ["B", "A"], "largest_moves": "Cl by 0.7 Å", "r2SCAN_energies_along_it_eV": [0.1, 0.14, 0.09, 0.02, 0.0]}], "a_sequence_of_hops_that_repeats": [1, 2], "at_the_highest_saddle": "Nearest to the guest are 1 O at 1.68 Å."}, "r2SCAN_as_relaxed_by_sites_in_the_supercell_eV": {"96": 0.41, "324": 0.32, "96, for the larger cell's form and saddle": 0.41}, "structures": {"about": "The cells are the host's r²SCAN ones. The atoms are those within 4.5 Å of the guest, in Å from it, as r²SCAN relaxed them. The saddle needn't lie beside the lowest form.", "space_group": "I4_1/amd (141)", "conventional_cell_ang": [[6.624, 0.0, 0.0], [0.0, 6.624, 0.0], [0.0, 0.0, 5.988]], "supercell_ang": [[-9.935, 9.935, 8.982], [9.935, -9.935, 8.982], [9.935, 9.935, -8.982]], "lowest_form": ["Cl 0.00 0.00 0.00", "O 1.86 -0.13 0.05", "O -1.92 -0.09 -0.12", "Si 1.65 -1.52 -0.91", "Si -1.86 -1.49 0.81", "O -0.65 -1.59 1.90", "O 0.42 -1.56 -1.99", "O -0.60 2.27 1.14", "O 0.34 2.27 -1.25", "Zr 1.56 2.14 0.68", "Zr -1.80 2.14 -0.78", "O 1.54 -2.56 0.31", "O 1.48 0.76 2.53", "Zr 1.54 -1.39 2.27", "O -1.78 -2.54 -0.40", "O -1.71 0.76 -2.63", "Zr -1.76 -1.39 -2.36", "Si 1.55 2.05 -2.31", "Si -1.80 2.04 2.21", "O 2.77 2.07 -1.23", "O 1.53 0.76 -3.30", "O -1.76 0.76 3.20", "O 2.85 -1.50 -1.95", "O -3.02 2.06 1.13", "O -3.08 -1.46 1.84", "O 3.61 -1.34 1.77", "O 3.62 2.00 1.12", "O 0.32 -1.33 4.13", "Zr 1.58 -1.36 -3.84", "Zr -1.81 -1.36 3.74", "Si 1.52 1.95 3.66", "O 1.57 3.20 2.62", "O -3.83 -1.32 -1.85", "O 1.58 4.15 0.31", "O -0.55 -1.33 -4.23"], "highest_saddle": ["Cl 0.00 0.00 0.00", "O -1.41 0.83 0.36", "O 0.41 -2.06 -1.18", "Zr -0.98 -2.00 0.93", "Si -1.06 2.11 -0.76", "O 2.47 0.40 -0.21", "O 1.20 -1.88 1.27", "O 0.22 1.91 -1.72", "O 1.14 1.67 1.90", "O -2.07 -1.73 -1.02", "O -0.92 -0.46 2.69", "Si -0.87 -1.75 -2.14", "Si 2.40 1.64 0.86", "Zr 2.47 -1.78 -0.66", "Zr -0.96 1.75 2.44", "O -0.92 3.09 0.47", "O -0.87 -0.44 -3.12", "O -2.22 1.91 -1.82", "O 2.35 -0.47 -2.54", "Zr 2.40 1.65 -2.14", "O -3.02 -1.71 1.29", "O 2.39 2.85 -0.22", "Si 2.40 -1.72 2.35", "O -3.04 1.72 1.96", "O -0.93 -3.93 0.46", "Zr -0.94 1.67 -3.67", "O 2.36 -0.47 3.38", "O -0.95 -2.94 2.83", "O 3.63 -1.70 1.28", "O -4.21 0.44 -0.21", "Si -0.93 -1.63 3.83", "O 3.59 1.65 1.95", "O -0.99 -2.91 -3.26"]}, "warnings_in_any_run_including_those_set_aside": {"cutoff_below_recommended": "The cutoff of 420 eV is below the recommended 500 eV.", "changed_orbitals": "An atom's p, d or f electrons moved to other orbitals or atoms between two SCF runs.", "neb_end_point": "The last end point is at least 0.091 eV higher than another geometry on the same side of the energy maximum, so the barrier from this end point is underestimated.", "barrier_in_doubt": "The path is highest at an end point, so it has no barrier, to the accuracy of force_tolerance."}, "run_times": ["a first look at one charge, with several r²SCAN relaxations side by side, in our DFT code (97 atoms): 220 s on 16 vCPUs (AMD EPYC).", "a stretch of the search, which is many r²SCAN relaxations and elastic bands, in our DFT code, 2 runs (97 to 325 atoms): 4,617 to 4,645 s each on 16 vCPUs (AMD EPYC).", "r²SCAN single point, in our DFT code, 2 runs (97 atoms): 18 to 23 s each on 16 vCPUs (AMD EPYC).", "r²SCAN single point, at the higher cutoff and on the finer mesh, in our DFT code, 4 runs (325 atoms): 85 to 104 s each on 16 vCPUs (AMD EPYC).", "relaxations in r²SCAN and then in HSE06, in our DFT code, 2 runs (97 atoms): 104 to 105 s each on 16 vCPUs (AMD EPYC).", "elastic bands in r²SCAN and then in HSE06, with their ends' relaxations, in our DFT code, 2 runs (97 atoms): 360 to 487 s each on 16 vCPUs (AMD EPYC).", "HSE06 single point, in our DFT code (97 atoms): 41 s on 16 vCPUs (AMD EPYC).", "r²SCAN single points that test a closed shell against spin-polarised states, in our DFT code, 3 runs (97 to 325 atoms): 43 to 229 s each on 16 vCPUs (AMD EPYC)."]}